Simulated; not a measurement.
{"molecule": "Si(OEt)3", "what": "The cross section and rate for the ionisation of triethoxosilicon by electrons, with its polarisability, in the gas", "formula": "C6H15O3Si", "ligands": {"OEt": "ethoxo"}, "about": "Each species is calculated as one molecule in vacuum, in its lowest form found. Molecules are chosen to fill series, and some have never been made.", "series": ["The ions of M(OEt)3, in the gas", "The ions of Si(OEt)2X, in the gas", "The ions of SiX3, in the gas", "The ions of SiH₃₋ₙ(OEt)ₙ, in the gas", "The ions of SiMe₃₋ₙ(OEt)ₙ, in the gas", "The ions of SiF₃₋ₙ(OEt)ₙ, in the gas", "The ions of SiCl₃₋ₙ(OEt)ₙ, in the gas", "The ions of Si(NMe2)₃₋ₙ(OEt)ₙ, in the gas", "The ions of Si(OH)₃₋ₙ(OEt)ₙ, in the gas", "The ions of Si(OMe)₃₋ₙ(OEt)ₙ, in the gas", "The ions of Si(OEt)ₙ, in the gas"], "method": {"structure": "The lowest form found of the neutral, a doublet, from starts that the learned potential OrbMol-v2 proposed. It was relaxed in ωB97X-D3(BJ), in PySCF.", "cross_section": "The binary-encounter-Bethe (BEB) model of Kim and Rudd (Phys. Rev. A 50, 3954), a formula with no fitted constant, on the binding and kinetic energies of Hartree–Fock orbitals from PySCF 2.15.1. Those are in def2-TZVP. The level with the largest share (97%) of the orbital that ωB97X-D3(BJ)'s ion lacks is moved to ωB97M-V's vertical ionisation energy, as is any that lies above that, and the others keep Hartree–Fock's energies, which are often too deep. The rates depend strongly on those levels, so they're rougher than the peak. It's the total over all the ions that a collision gives, but leaves out excitation followed by autoionisation. Orbitals of like energies are listed together. Atoms beyond Ne have that basis uncontracted, and SBKJC core potentials, after Huo and Kim (Chem. Phys. Lett. 319, 576). Ionisation from those cores is left out.", "on_G₀W₀'s_levels": "The same sum, on ωB97X-D3(BJ)'s orbitals in that basis, with their binding energies from PySCF's G₀W₀ (density-fitted, by analytic continuation), and with no level moved. Each estimates a band of the photoelectron spectrum, without spin–orbit coupling, though beyond about 20 eV a real band often breaks up into satellites. Levels that DFT puts deeper than 40 eV only keep DFT's energies, and are marked so. A level's make-up is Löwdin's, in the free atoms' orbitals. Each spin has levels of its own, which only roughly stand for the ion's multiplets.", "dipole_and_polarisability": "ωB97M-V without its VV10 term, in PySCF, with all electrons in x2c-TZVPPall and diffuse functions. The polarisability is the electronic part alone, from the dipole in small static fields."}, "checks_against_measurements": ["On 13 measured peak cross sections of main-group molecules (etchants, CO2 and halides of Si, Ga, Ge and Sn), BEB on Hartree–Fock's levels is off by a mean of 1.54 Å² (20.6%), and it misses the limits that were set beforehand (20% in values, 50% in their differences, and 85% of those with the right sign). Its mean signed error is -9.8%, and its largest is 3.71 Å². Its differences between related molecules are 38% off, and 10 of the 11 that are clearly not zero have the right sign. On those 13, BEB on G₀W₀'s levels is off by 22.7%, and misses the limits too. On 7 more (alcohols, oxides of nitrogen and C2H2), which are too few to judge, the two are off by 12.5% and 20.6%, or 16.1% and 19.5% with a rough value for SiMe4.", "The rates, and the cross sections away from the peak, aren't checked.", "On 240 measured photoelectron bands up to 20 eV, of 50 small closed-shell molecules with no metal (matched in order), G₀W₀ is off by a mean of 0.24 eV (1.6%) and at most 1.0 eV, which passes the limit of 3% that was set beforehand. On 58 measured first bands of closed shells, many with heavy atoms, G₀W₀ is off by a mean of 0.15 eV (1.3%) and at most 0.5 eV, which passes the limit of 3% that was set beforehand. Radicals' aren't checked.", "On 16 measured polarisabilities (of hydrides, halides, three metallocenes and OsO4), ωB97M-V is off by a mean of 0.31 Å³ (3.6%), which passes the limit of 6% that was set beforehand, as do its trends. It had no case like this one, so this counts as unchecked."], "vertical_ionisation_energy_eV": {"ωB97M-V": 7.3, "PBE0-D3(BJ)": 7.43, "r²SCAN-D4": 7.37, "B2GP-PLYP-D3(BJ)": 7.35}, "Hartree–Fock_orbitals_[binding_eV,kinetic_eV,electrons]": [[8.9, 32.5, 1, "moved to the ionisation energy"], [12.0, 50.8, 3], [12.2, 51.4, 1], [12.6, 43.8, 5], [12.8, 45.4, 2], [13.2, 37.2, 1], [14.2, 34.1, 5], [14.5, 33.9, 4], [14.8, 35.7, 2], [15.1, 33.8, 1], [15.6, 43.9, 3], [16.0, 42.1, 2], [16.2, 41.7, 1], [17.2, 36.1, 4], [17.6, 31.4, 2], [18.2, 38.6, 4], [19.4, 39.1, 1], [19.8, 38.1, 1], [22.7, 39.1, 4], [23.1, 37.9, 2], [27.4, 39.1, 6], [36.3, 70.1, 4], [37.1, 65.5, 2], [306.1, 436.0, 12], [559.0, 794.4, 6]], "BEB_cross_section_Å²": {"8 eV": 0.0954, "10 eV": 0.377, "12 eV": 0.621, "15 eV": 2.02, "20 eV": 6.45, "30 eV": 13.9, "50 eV": 20.6, "70 eV": 22.5, "100 eV": 22.4, "200 eV": 18.3, "500 eV": 10.9, "1000 eV": 6.67}, "its_peak": {"eV": 82, "Å²": 22.7}, "BEB_rate_coefficient_for_Maxwellian_electrons_m³_per_s": {"kT = 2 eV": {"value": 5.2e-16, "with_the_methods'_highest_and_lowest_ionisation_energies": [4.9e-16, 5.2e-16]}, "kT = 3 eV": {"value": 3.6e-15, "with_the_methods'_highest_and_lowest_ionisation_energies": [3.5e-15, 3.6e-15]}, "kT = 5 eV": {"value": 2.4e-14, "with_the_methods'_highest_and_lowest_ionisation_energies": [2.4e-14, 2.4e-14]}, "kT = 10 eV": {"value": 1.4e-13, "with_the_methods'_highest_and_lowest_ionisation_energies": [1.4e-13, 1.4e-13]}}, "on_G₀W₀'s_levels": {"G₀W₀_levels_[binding_eV,kinetic_eV,electrons,make-up]": [[7.8, 35.6, 1, "30% O 2p, 30% Si 3p"], [10.8, 55.4, 4, "66% O 2p"], [11.5, 49.1, 5, "49% O 2p, 22% C 2p"], [11.6, 50.3, 1, "50% O 2p, 27% C 2p"], [11.8, 45.1, 1, "38% O 2p, 31% C 2p"], [12.2, 38.7, 1, "38% C 2p, 23% O 2p"], [13.4, 34.7, 6, "46% C 2p, 33% H 1s"], [13.7, 33.3, 5, "48% C 2p, 33% H 1s"], [14.0, 32.9, 1, "45% C 2p, 28% H 1s"], [14.3, 42.3, 3, "55% C 2p, 30% O 2p"], [14.7, 40.3, 3, "50% C 2p, 32% O 2p"], [15.9, 34.5, 4, "50% C 2p, 23% O 2p"], [16.3, 29.8, 2, "55% C 2p, 22% H 1s"], [16.7, 38.2, 3, "39% C 2p, 37% O 2p"], [16.8, 38.7, 1, "39% O 2p, 38% C 2p"], [17.9, 38.2, 2, "34% O 2p, 30% C 2p"], [20.5, 40.7, 4, "32% C 2s, 30% H 1s"], [20.8, 39.0, 2, "30% C 2s, 26% H 1s"], [24.1, 40.6, 6, "51% C 2s, 25% H 1s"], [30.7, 70.3, 4, "66% O 2s"], [31.4, 65.0, 2, "63% O 2s"], [280.1, 435.5, 12, "99% C 1s", "DFT's"], [522.7, 793.8, 6, "100% O 1s", "DFT's"]], "BEB_cross_section_Å²": {"8 eV": 0.0233, "10 eV": 0.253, "12 eV": 0.767, "15 eV": 2.97, "20 eV": 8.4, "30 eV": 16.8, "50 eV": 24.0, "70 eV": 25.7, "100 eV": 25.3, "200 eV": 20.4, "500 eV": 12.1, "1000 eV": 7.38}, "its_peak": {"eV": 78, "Å²": 25.8}, "BEB_rate_coefficient_for_Maxwellian_electrons_m³_per_s": {"kT = 2 eV": 5.6e-16, "kT = 3 eV": 4.5e-15, "kT = 5 eV": 3e-14, "kT = 10 eV": 1.7e-13}, "agreement": "Its first level, at 7.78 eV, is 7% above ωB97M-V's vertical ionisation energy. Its peak is 14% above that on Hartree–Fock's levels, and its rate at kT = 3 eV is 23% above theirs."}, "in_ωB97M-V": {"dipole_moment_D": 0.24, "mean_polarisability_Å³": 17.6}, "atoms_in_ωB97X-D3(BJ)_Å": "Si 0.000 0.000 0.000; C 3.188 2.019 1.297; C 2.076 1.729 0.306; O 1.305 0.624 0.779; H 2.768 2.264 2.285; H 3.845 1.143 1.409; H 3.796 2.871 0.954; H 1.420 2.607 0.186; H 2.497 1.491 -0.688; C -3.356 1.127 0.399; C -2.386 1.046 -0.768; O -1.041 1.226 -0.323; H -4.394 1.029 0.043; H -3.254 2.093 0.916; H -3.153 0.322 1.121; H -2.593 1.839 -1.504; H -2.491 0.078 -1.289; C 0.313 -1.760 3.073; C -0.072 -2.150 1.656; O -0.742 -1.073 0.997; H -0.579 -1.462 3.645; H 0.791 -2.609 3.588; H 1.017 -0.914 3.059; H -0.765 -3.008 1.660; H 0.822 -2.453 1.083", "run_times": ["ωB97X-D3(BJ) relaxations of a neutral species, with its vibrations, and its single points in four functionals and with spin–orbit coupling, and its ions at that structure, its Hartree–Fock orbitals and its dipole in small fields, in PySCF (25 atoms): 2,395 s on 8 vCPUs (AMD EPYC).", "ωB97X-D3(BJ) single points of a neutral and its cation, with the neutral's Hartree–Fock orbitals and G0W0 levels, in PySCF (25 atoms): 406 s on 8 vCPUs (Intel Xeon)."]}